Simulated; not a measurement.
{"formula": "Ir7Zn5B3", "space_group": "Pmma", "property": "plasma frequency and Fermi velocity", "method": {"name": "r²SCAN", "program": "The DFT code and BoltzTraP2 26.3.1", "known_error": "In our tests on 28 metals, its plasma frequencies missed the measured ones by 13% in the median and were mostly too high, most of all in the magnets Fe and FeSn, at 1.7 and 2.6 times the measured."}, "notes": ["BoltzTraP2 interpolated the bands from 1758 irreducible k-points. The sums over the Fermi surface are at 300 K, without spin–orbit coupling. The plasma frequency is Drude's, unscreened. All electrons are taken to have one mean free path λ, which isn't calculated. Correlations that make electrons heavier are left out."], "caution": "The crystal's structure or ground state is in some doubt; see the notes after the results.", "values": {"plasma_frequency_eV": 4.2, "rms_fermi_velocity_1e5_m_per_s": 5.69, "resistivity_times_mean_free_path_1e-16_ohm_m2": 16.8, "lowest_plasma_frequency_eV": 2.31, "highest_plasma_frequency_eV": 6.08, "resistivity_times_mean_free_path_along_best_axis_1e-16_ohm_m2": 8.49, "resistivity_times_mean_free_path_along_worst_axis_1e-16_ohm_m2": 47.7}, "structure": {"cell": {"a": 11.151, "b": 2.847, "c": 11.759}, "sites": [["Ir", "2a", 0, 0, 0], ["Ir", "2e", 0.25, 0, 0.0237], ["Ir", "2e", 0.25, 0, 0.6809], ["Ir", "4i", 0.0813, 0, 0.2218], ["Ir", "4i", 0.1241, 0, 0.4628], ["Zn", "2f", 0.25, 0.5, 0.3126], ["Zn", "4j", 0.0485, 0.5, 0.6368], ["Zn", "4j", 0.1316, 0.5, 0.8459], ["B", "2f", 0.25, 0.5, 0.5371], ["B", "4j", 0.1177, 0.5, 0.0926]], "relaxed_in": "r²SCAN", "starting_structure": "a calculated one from the Materials Project"}, "ground_state": {"method": "r²SCAN", "program": "dft", "energy_above_hull_meV_per_atom": 0, "magnetic_order": "none"}, "notes_on_the_results": {"notes": ["The plasma frequency is 6.08 eV along b, 3.27 along a and 2.31 along c, with a root mean square of 4.20. On their own k-mesh, these sums have 0.26 states per eV and atom at the Fermi level.", "The resistivity times λ is 8.49 × 10⁻¹⁶ Ω m² along b, 25.3 along a and 47.7 along c, with a harmonic mean of 16.8.", "The remaining notes are on the crystal's structure and ground state.", "Learned potentials relaxed some other structures of this formula and put them higher, and DFT didn't calculate them, so one may still be lower."]}, "run_times": {"this_property": ["r²SCAN single point with band energies, 12 runs (30 atoms, 126 k-points): from 25 s (bands at 48 k-points) to 2.6 min (bands at 586 k-points) on 16 vCPUs (AMD EPYC), summing to 16 min.", "BoltzTraP2, band interpolation and Boltzmann transport, 5 runs (30 atoms, 16 bands): from 5 s (48 irreducible k-points) to 27 s (1,758 irreducible k-points) on 4 vCPUs (AMD EPYC), summing to 51 s.", "Together these used 4.3 vCPU-hours."]}}